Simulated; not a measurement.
{"formula": "CdP4", "space_group": "P2_1/c", "property": "electronic permittivity and Born charges", "method": {"name": "HSE06 perturbation theory, with the ions held, on the structure from r²SCAN", "program": "dft", "known_error": "In our tests of HSE06 on 19 crystals without moments, the electronic permittivity was typically 2% from the measured one, and at worst 35% too low."}, "notes": ["The indices and the reflectance, at normal incidence, hold well below the gap and above the vibrations, and the polarisability is by Clausius and Mossotti's relation. A single permittivity is a mean over directions, and the single index and the reflectance follow from the mean electronic permittivity. The principal indices are listed lowest first, and the birefringence is their spread.", "Tensors have x along a and y in the plane of a and b, and a Born tensor is that of the atom at its site's listed position, with a row for each direction of the field. An element's sites are numbered in the structure's order.", "The structure's stability wasn't tested in HSE06."], "caution": "Some of these results are doubtful; see the notes after them.", "values": {"electronic_permittivity": 10.2, "refractive_index": 3.2, "principal_refractive_indices": [3.029, 3.277, 3.279], "birefringence": 0.25, "reflectance_below_the_gap": 0.274, "electronic_polarisability_Å3_per_formula_unit": 18.6, "electronic_permittivity_tensor": [[9.47, 0, -0.61], [0, 10.7, 0], [-0.61, 0, 10.5]], "born_charges_e": [{"site": "Cd", "mean": 2.87, "tensor": [[3.37, 0.32, 0.11], [0.15, 2.49, -0.21], [-0.22, -0.25, 2.75]]}, {"site": "P1", "mean": -1.34, "tensor": [[-1.2, 0.21, 0.11], [-0.2, -1.22, 0.07], [0.39, 0.13, -1.6]]}, {"site": "P2", "mean": -0.09, "tensor": [[-0.49, 0.58, -0.17], [0.59, -0.02, -0.04], [-0.28, -0.06, 0.23]]}]}, "structure": {"cell": {"a": 5.289, "b": 5.176, "c": 7.66, "beta": 99.41}, "sites": [["Cd", "2a", 0, 0, 0], ["P", "4e", 0.2623, 0.2104, 0.7519], ["P", "4e", 0.3995, 0.602, 0.1003]], "relaxed_in": "r²SCAN", "starting_structure": "a measured one from the Crystallography Open Database"}, "ground_state": {"method": "r²SCAN", "program": "dft", "energy_above_hull_meV_per_atom": 0, "magnetic_order": "none"}, "notes_on_the_results": {"notes": ["Where the gap without exact exchange is narrow or closed, as it is here, HSE06's electronic permittivity can be far off.", "The remaining notes are on the crystal's structure and ground state.", "At its size, the gap in r²SCAN is typically 20 to 40% too narrow, by our tests, and can be under half the real one."]}, "run_times": {"this_property": ["HSE06 single point (10 atoms, 48 k-points): 13 s on 16 vCPUs (AMD EPYC).", "HSE06 DFPT permittivity and Born charges with their ground state (10 atoms, 48 k-points, 128-point k-mesh for the field's response in a reduced basis, 864-point k-mesh for the sum of the electric susceptibility, 18-point k-mesh for the exact exchange in that response): 27 min on 32 vCPUs (AMD EPYC).", "Together these used 15 vCPU-hours."]}}